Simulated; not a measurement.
{"formula": "Tl3La2YS6", "space_group": "C2/m", "property": "effective masses", "method": {"name": "r²SCAN+rVV10 without spin–orbit coupling or phonons, as the bare bands' conductivity masses, averaged over each edge's carriers at 300 K", "program": "The DFT code and BoltzTraP2 26.3.1", "known_error": "In our tests against HSE06 with spin–orbit coupling, r²SCAN's mean masses were 8% off for the electrons of 12 semiconductors and 13% off for the holes of nine, which were mostly too light."}, "notes": ["A carrier's mass is the harmonic mean over directions.", "The distance to the next band is the least at one k-point, among the states within 0.1 eV of the edge.", "Spin–orbit coupling on its heavy atoms can change the masses markedly.", "Coordinates of k are in the reciprocal axes of the conventional cell.", "The remaining notes are on the crystal's structure and ground state.", "The gap in r²SCAN+rVV10 is typically 20 to 30% too narrow, by our tests."], "values": {"electron_mass_mₑ": 1.2, "electron_masses_by_direction_mₑ": {"at 6° from the normal to the bc plane": 0.77, "along b": 1.3, "at 6° from c": 1.9}, "electron_density_of_states_mass_mₑ": 1.9, "effective_density_of_conduction_states_at_300_K_per_cm3": 6.5e+19, "conduction_bottom_at": "near k = (0.64, 0, −0.57)", "distance_to_the_next_conduction_band_eV": 0.1, "hole_mass_mₑ": 0.42, "hole_masses_by_direction_mₑ": {"normal to the ab plane": 0.26, "along a": 0.6, "along b": 0.6}, "hole_density_of_states_mass_mₑ": 0.44, "effective_density_of_valence_states_at_300_K_per_cm3": 7.3e+18, "valence_top_at": "zone-boundary point k = (0, 0, 0.5)", "distance_to_the_next_valence_band_eV": 1.04}, "structure": {"cell": {"a": 7.223, "b": 12.498, "c": 7.772, "beta": 107.99}, "sites": [["Tl", "2a", 0, 0, 0], ["Tl", "4g", 0, 0.3325, 0], ["La", "4h", 0, 0.1666, 0.5], ["Y", "2d", 0, 0.5, 0.5], ["S", "4i", 0.2492, 0, 0.7083], ["S", "8j", 0.2283, 0.34, 0.7043]], "relaxed_in": "r²SCAN+rVV10", "starting_structure": "a calculated one from the Alexandria database"}, "ground_state": {"method": "r²SCAN+rVV10", "program": "dft", "energy_above_hull_meV_per_atom": 14, "magnetic_order": "none"}, "run_times": {"this_property": ["r²SCAN+rVV10 single point with band energies, 6 runs (12 atoms, 30 k-points): from 8 s (bands at 55 k-points) to 36 s (bands at 320 k-points) on 16 vCPUs, summing to 2.2 min.", "BoltzTraP2, band interpolation and Boltzmann transport (12 atoms, 5 bands, 697 irreducible k-points): 25 s on 4 vCPUs (AMD EPYC).", "Together these used 38 vCPU-minutes."]}}